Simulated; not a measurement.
{"formula": "Hf6VAs2", "space_group": "P-62m", "property": "orbital make-up of the electronic states", "method": {"name": "r²SCAN, with Löwdin's projections of the states", "program": "our DFT code", "known_error": "In our tests on 61 crystals, our DFT code and VASP agreed within 0.05 eV on a centre and 1 point on a share nine times in ten, but another choice of orbitals often changes a share by 10 to 60% of itself, and typically moves a centre by 0.1 eV, or by 0.3 for an early metal's d and 0.7 for a metal's p."}, "notes": ["Our DFT code projects the states on free atoms' orbitals, made orthogonal by Löwdin's method, and our own script averages over energy, so counts and shares are approximate.", "A shell's centre is the mean energy of the middle 80% of its filled states, over all its element's atoms, and its marks are the means around their 10% and 90% points. Its count includes its share of the bonds, so a formally empty shell has one too.", "Energies are from the Fermi level, and states are counted down to −17 eV. A shell may have gaps between its marks, so its centre is a mean and needn't be a level. Weight in a distant band can pull a mark far out, and the centre too.", "Densities of states are of both spins, and are converged to about 5%, except beside narrow peaks and in dips. Those at the Fermi level are averaged over about 0.1 eV, so beside a steep edge they take in its tail.", "The rest of the states lies in shells that aren't named, such as most elements' outer s, or in no orbital, as between the atoms. Most metals' empty p shells aren't projected on, so their neighbours' counts and shares take in part of that weight.", "These states are calculated without spin–orbit coupling, which would split Hf 5d."], "structure": {"cell": {"a": 7.367, "c": 3.678}, "sites": [["Hf", "3f", 0.4094, 0, 0], ["Hf", "3g", 0.7502, 0, 0.5], ["V", "1a", 0, 0, 0], ["As", "2d", "1/3", "2/3", 0.5]], "relaxed_in": "r²SCAN", "starting_structure": "a calculated one from the Open Quantum Materials Database"}, "values": {"filled_shells": {"Hf 5d": {"electrons_per_atom": 3.1, "centre_eV": -2.11, "lower_mark_eV": -5.5, "upper_mark_eV": -0.5}, "V 3d": {"electrons_per_atom": 4.0, "centre_eV": -1.62, "lower_mark_eV": -2.6, "upper_mark_eV": -0.4}, "As 4s": {"electrons_per_atom": 1.5, "centre_eV": -12.15, "lower_mark_eV": -12.7, "upper_mark_eV": -9.4}, "As 4p": {"electrons_per_atom": 3.7, "centre_eV": -4.26, "lower_mark_eV": -6.0, "upper_mark_eV": -1.9}}, "states_at_the_fermi_level_per_eV_per_atom": 0.67, "mean_states_per_eV_per_atom_in_ranges_from_the_fermi_level": {"−1.5 to 0 eV": 0.81, "−0.3 to 0 eV": 0.55, "0 to 0.3 eV": 0.77, "0 to 1.5 eV": 0.71}, "shares_at_the_fermi_level_percent": {"Hf 5d": 71, "V 3d": 20, "As 4p": 3, "the rest": 7}, "states_at_the_fermi_level_per_eV_per_atom_of_its_element": {"Hf 5d": 0.71, "V 3d": 1.21, "As 4s": 0.006, "As 4p": 0.076}}, "ground_state": {"method": "r²SCAN", "program": "our DFT code", "energy_above_hull_meV_per_atom": 78, "magnetic_order": "none"}, "notes_on_the_results": {"notes": ["Within 1.5 eV of the Fermi level the density of states, per eV and atom and averaged over about 0.1 eV, is highest (1.38) at −1.10 eV. It stays above half of that from −1.48 to −0.88 eV. Within 1.5 eV of the Fermi level it is lowest (0.44) at +0.80 eV."]}, "run_times": {"this_property": ["Our DFT code, r²SCAN single point with density of states (9 atoms, 360 k-points, 2,178-point k-mesh for the density of states): 34 s on 16 vCPUs (AMD EPYC)."]}}